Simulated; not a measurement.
{"film": "Pt", "face": "Pt(111)", "precursor": "Pt(CH3)2(cod)", "co_reactants": ["CH3OH"], "abbreviations": {"cod": "1,5-cyclooctadiene, C8H12"}, "about": "A calculated cycle of thermal atomic layer deposition (ALD), in growth on one face of the film itself, so it says nothing of nucleation on another material. Its values are calculated, and use a measurement only where they say so. The precursor and the process may never have been tried, and volatility wasn't calculated. * marks an adsorbed species, (g) a gas and (s) a solid. Formulas show which atoms are joined, and no multiple bonds.", "caveat": "In rev-vdW-DF2's tests of this slab with Cl, CO and an adatom, a finer k-mesh than the energies' moved an energy of adsorption by up to 0.02 eV (1.5%), a wider cell (where the site was the same) by 0.03 eV (1.7%), and more held layers by 0.04 eV (2.7%), where the percentages are of those energies' mean size.", "series": ["Thermal ALD on Pt(111) with CH3OH, in which the metal's precursor changes", "Thermal ALD on Pt(111) from Pt(CH3)2(cod), in which the co-reactant changes", "Thermal ALD from Pt(CH3)2(cod) and CH3OH, in which the film or its face changes"], "conditions": "Pt(CH3)2(cod) at 10 Pa for 2 s, then CH3OH at 100 Pa for 10 s, each followed by 5 s in vacuum.", "method": {"slab": "The slab was cut from the crystal at rev-vdW-DF2's lattice (a = 3.954 Å), and is 6.8 Å thick, with its lowest 50% of atoms held.", "dft": "Plane-wave PAW DFT in our DFT code. Each adsorbed fragment and each step was calculated alone on a slab about 11 to 14 Å wide. Learned potentials proposed poses and paths, and rev-vdW-DF2 gave the structures and the adsorbates' harmonic vibrations. r²SCAN+rVV10, optB88-vdW and RPBE are single points on those. optB88-vdW is close kin to rev-vdW-DF2, so their agreement shows little. RPBE has no dispersion, and can leave a molecule unbound on those structures, which acts as a false barrier to its landing, so its kinetics means little for bulky precursors.", "network": "The steps were listed by rule: the loss of each ligand, the scissions of small fragments, chosen transfers of H and of ligands, and the ways to volatile products. A step outside that list may be faster. A metal complex or silane that any of our cycles doses is taken only in the pose in which it lands, even where a step makes it on the face. Some have a form that is lower by 0.2 to about 2 eV, so such a step can be far too slow. A larger ligand breaks down only by the one or two routes that a rough search with the learned potential PET-MAD found easiest, and takes H in one order. That choice matters: for one Ru precursor, adding other cycles' carbon fragments cut the growth 7 to 600 times, and the precursor's own deposition thousands of times.", "rates": "Harmonic transition-state theory, on the adsorbates' own modes less a saddle's lowest, with those under 50 cm⁻¹ raised to that, and ideal gases with their full entropy. There's no tunnelling, and equivalent paths count once. Diffusion and a molecule's landing in its adsorbed state are assumed to have no barrier. An atom joins or leaves a solid, with no barrier, as a bare adatom. On a flat face a lone one usually lies well above the solid, so the last ligand may leave more easily at a real step or island. A metal atom can also do so with one of the face's O, as at a kink, and in a further run with one halogen. Either can give etching, which may or may not be real. Where DFT's layers of a compound film's own elements, or of Al or Zn, gather into islands, atoms also pass straight between those and the solids, which can speed etching as well as growth, though a step's values are a lone adatom's. Other atoms first have to leave theirs.", "simulation": "Our own mean-field rate equations, with 15 sites a nm² and nothing fitted to measurements, ran from the clean face for up to 100 cycles. Residues can go on building up for thousands, so even a growth that isn't marked as still changing may later fall, or stop. By-products never return, one with a metal, Si or B but no C or H leaves no faster than its vapour pressure in that functional allows (where it isn't also a reactant, and the calculated solids and 100 Pa of O2 can make it up; RPBE's is often many powers of ten above the others', and can give false etching), and the face keeps its structure. In a cycle, residues stay on top and block the face, and a solid that their chemical potentials favour is only noted. The precursor was also run by itself, on the steps that all its cycles on this face share, and once more with its metal's carbides, nitrides, oxides and phosphides free to grow and one atomic layer of the film within reach. Any carbon of its own can also become graphite, with no barrier, in a third such run, and in no other. In those three its own O, and its N except on a nitride, are crowded as its other fragments are. No other solid has a surface of its own, so the model can miss the growth of an oxide that ends a real window. The cycles ended sooner only where they repeated exactly, or were very slow to integrate. Any others are marked as still changing if their deposit varied by over 5% plus 0.005 atoms a nm² in the last 30, unless they swing. A swing's mean can depend on the time steps. Bare foreign adatoms that are under 1e-20 a site name no solid, unless the face also holds islands of them, or bare carbon chains.", "crowding": "A fragment's binding weakens as in DFT's layers of it, or of one with the same two or more atoms other than H, and steeply beyond the densest, which a small cell can make too sharp for a large ligand. Any other, and NH3, is raised by the layer's spreading pressure times its van der Waals footprint, and if it's volatile by at most its binding. Any attraction in DFT's layers is left out, unless single atoms gather into islands. A gas with a calculated vapour pressure counts as volatile above 1e-4 Pa, a sharp switch that can itself start or stop the growth. Only this cycle's own layers lend their curves, so another cycle on this face may crowd the same fragment differently. A molecule that may lie on top of the layer takes almost no room, so one that evaporates slowly can pile up past a layer. A metal complex's saddle is raised as its reactants are, and any other by the mean of its two sides. There are no hydrogen bonds between unlike species, so NH3 and H2O are hindered too much. In 5678 of our rev-vdW-DF2 calculations of a fragment or a saddle in a layer of another, made after this rule was chosen, the mean rise was 0.52 eV, and 0.80 eV by this rule, whose mean error was 0.50 eV (77% of the rises' mean size). 40% of those layers were of O, CO, Cl or F, and 75% on pure metals. A full layer can jam, since a step's products need their whole size in it, which can give a false lack of growth. Growth can be very sensitive to those sizes: making one residue 7% smaller cut one cycle's a hundredfold, and giving fragments that differ only in H their own sizes, in place of one, moved some onsets by over 200 K, in several functionals alike. The model also assumes that H crowds only H, that bare metal atoms crowd only each other, that a co-reactant's own O, N, halogen, Si, B, Al or Zn species crowd only each other (but for O beside a halide or oxide precursor), and that all the rest crowd each other. In DFT's layers those groups do crowd each other. The assumption stands in for a real layer's defects and for reactions on top of it, so the groups' amounts can add up to more than a real face holds. One further run has a single group. Where a layer was calculated in two cells, and its lone fragment binds more strongly in the wider one than in the narrower, that gain is left out, as is any smaller repulsion."}, "checks_against_measurements": ["This model missed our pass mark against published processes (70% of each outcome right, and temperatures within 50 K, better than guessing their median and 75% in order). So did an earlier version, whose cases guided its changes. It ran at its own doses, on flat faces, and is fitted to no case, but wasn't built blind to any. Growth counted, self-limited or not, at any temperature that the paper tried, unless one foreign solid stayed favoured. The figures are rev-vdW-DF2's. Its new cases are too few for a pass. Of 6 processes that grew the metal, it grew it in 3, but all of those are just old cases with one more dose. In 6 that grew an oxide or a nitride, it grew no metal, but nothing else either. For 7 precursors, its temperatures of decomposition were a mean 219 K from the published ones (42% of the absolute temperature; +162 K with its sign), or 120 K (23%; +40 K) if their carbon can become graphite, against 85 K for guessing their median. Many of the published ones are only upper bounds, and one is disputed. On the old cases, which are no test of the changes, it grew the metal in 19 of the 24 that did (RPBE in 4, and rev-vdW-DF2 in 2 if every adsorbate crowds every other), and wrongly in 3 of the 11 that didn't. It was off by 78 K (16%; +58 K) in 18 lowest reported temperatures of growth, against 47 K for guessing, and by 267 K (50%; +255 K) in 8 of decomposition, or 126 K (24%; +37 K) with graphite, against 86 K. Temperatures outside 50 to 650 °C count as those ends, and without graphite 9 of the 15 precursors didn't decompose below 650 °C. Most of the processes that grew the metal burn the ligands of Ru, Rh or Ir, and none confirms the model's growth from a chloride, or of a silicide or an aluminide.", "The model also missed our pass mark on published processes for Co, Cu, Ni, Pt, W and four nitrides, with no silicide or aluminide among them. They were listed beforehand, but the model was then changed after runs on closely related cycles, and a few weren't calculated. In rev-vdW-DF2 it grew the metal in 13 of 15 that did (7 if every adsorbate crowds every other, and 4 in RPBE), though two of those were only a Cu precursor's own decomposition. The count stayed at 13 until more of nitrogen's steps were added, which made it 14, but that came after these results had been seen, so the gain is no test. It grew the metal in just 2 of 12 more that had been set aside as poorer tests. It grew a conducting nitride in 2 of 10 that did, and only from 450 °C. Of 28 that gave an oxide, another nitride or nothing, it wrongly grew the conductor in 11 (4 with that crowding), and nothing in 14. With O₂ or O₃ as the only co-reactant, all 12 processes of Co, Cu, Ni and W really gave oxides, but it gave the metal in 7. It was off by a mean 122 K (23% of the absolute temperature; +89 K with its sign) in 11 lowest reported temperatures of growth, most of all on the nitrides, against 79 K for guessing their median. In 11 temperatures of decomposition, many only bounds and none on Cu or Ni, it was off by 264 K (51%; +264 K), or 135 K (26%; +84 K) with graphite, against 66 K. Those figures count as 650 °C the 2 that didn't grow below that, and the 7 that didn't decompose (1 with graphite).", "Against the tabulated enthalpies of 26 whole reactions of 12 precursors (halides, carbonyls and RuO₄), for each molecule of precursor, the mean absolute error was 1.57 eV (47% of the mean size) in rev-vdW-DF2, 1.59 (47%) in r²SCAN+rVV10, 1.94 (57%) in optB88-vdW and 1.76 (52%) in RPBE. Every one was too far uphill in every method, so the methods' spread doesn't show this error. VASP repeated three of them in all but RPBE, and was a further 0.05 to 0.36 eV uphill (2% to 13% of the error). In rev-vdW-DF2, 93 differences between them of over 0.3 eV (5.1 on average) were 15% off, and 95% had the right sign. So rev-vdW-DF2 missed our pass mark (0.5 eV and 15%). For 3 that burn two precursors' ligands, the mean absolute error was 5.53 eV (8.9% of the mean size) in rev-vdW-DF2, 4.46 (7.1%) in r²SCAN+rVV10, 5.67 (9.1%) in optB88-vdW and 4.88 (7.8%) in RPBE. So rev-vdW-DF2 missed our pass mark (the same).", "Against 15 barriers of small molecules on Ru, Rh, Ir and NiAl, derived from measurements (three are those of functionals that match molecular beams, one of them RPBE), the mean absolute error was 0.41 eV (46% of the mean size) in rev-vdW-DF2, 0.50 (55%) in r²SCAN+rVV10, 0.35 (39%) in optB88-vdW and 0.16 (18%) in RPBE. On average rev-vdW-DF2 put the 7 from the gas 0.56 eV (77%) too low, the 5 splittings on the surface 0.29 eV (31%) too low and the 3 recombinations 0.28 eV (22%) too high. In rev-vdW-DF2, 29 differences between them of over 0.2 eV (0.87 on average) were 58% off, and 86% had the right sign. So rev-vdW-DF2 missed our pass mark (0.2 eV and 25%, with differences under 50% off and 85% right in sign). RPBE met it. Trends between faces are barely tested. No measured case had a halogen, a precursor or a large ligand, or was on Mo or a silicide.", "Against 9 binding energies of H, O and small molecules on Ru, Rh and Ir, derived from measurements, the mean absolute error was 0.33 eV (29% of the mean size) in rev-vdW-DF2, 0.49 (43%) in r²SCAN+rVV10, 0.33 (29%) in optB88-vdW and 0.29 (25%) in RPBE. In rev-vdW-DF2, all of them were too strong. RPBE's error is mostly that of NH₃ and two alkanes, which it binds too weakly or not at all. In rev-vdW-DF2, 7 differences between them of over 0.2 eV (0.61 on average) were 25% off, and 100% had the right sign. So rev-vdW-DF2 missed our pass mark (0.2 eV and 25%, with differences under 50% off and 85% right in sign). Trends between faces are barely tested. No measured case had a halogen, a precursor or a large ligand, or was on Mo or a compound."], "this_network": {"fragments": 76, "steps": {"with a saddle": 102, "with no saddle on their lowest proposed path": 5, "with an estimated top": 1, "left out for want of a value": 1}, "layers": 11, "left_out": ["CH3OH* → CH3* + OH*"]}, "how_steps_are_given": "Each functional's list is the reaction energy and the barrier (electronic, in eV), and log10 of the rate constant per second at 200, 300 and 400 °C. All are for the bare face, and count from reactants that lie apart, so crowding changes them. A rate is the constant times each reactant's coverage, and a landing's is for one site at its dose's pressure. The bonds and the prefactor are rev-vdW-DF2's, and the prefactor goes with the electronic barrier at 300 °C. The lists of fastest steps rank only scissions, chosen transfers and desorption, and not additions or most other reverse steps, which may be faster.", "cycle": {"simulation": "rev-vdW-DF2's at 600 °C", "outcome": "self-limited growth, with solid C favoured", "its last cycle's balance for each Pt atom, to two figures, without traces but with side reactions, which an endless supply of gas can make huge": "Pt(CH3)2(cod)(g) + 1500 CH3OH(g) → Pt(s) + 0.26 cod(g) + 57 HCHO(g) + 4 C2H2(g) + 1400 CO(g) + 2900 H2(g)", "route": "One closed route along that cycle's net flows, for one unit of Pt. Others run beside it, so its net reaction needn't be the balance.", "net": {"reaction": "Pt(CH3)2(cod)(g) + 1/2 CH3OH(g) → Pt(s) + 5 C2H2(g) + 1/2 CO(g) + 5 H2(g)", "electronic energy, and free energy at 200, 300 and 400 °C with each gas at 1 bar, in eV": {"rev-vdW-DF2": [13.39, 5.56, 4.24, 2.89], "r²SCAN+rVV10": [14.41, 6.58, 5.25, 3.91], "optB88-vdW": [13.02, 5.19, 3.87, 2.52], "RPBE": [12.15, 4.32, 2.99, 1.65]}, "agreement": "The functionals agree on the sign at 300 °C, where they differ by up to 2.26 eV, or 55% of its mean size.", "by_other_methods": {"about": "Enthalpy at 298 K, partly from measurement. The gases and the solid's free atoms are in each method, in Gaussians, with rev-vdW-DF2's vibrations. The atoms condense by their elements' measured enthalpies of sublimation (CRC Handbook, 2000), and a compound forms from its elements in rev-vdW-DF2. It has no spin–orbit coupling, whose lowering of a heavy atom would put deposition further downhill. No rate or simulation uses it. Against the tabulated enthalpies of 12 reductions of gaseous halides and oxides by H₂, the mean absolute error was 0.46 eV (20% of the mean size) in ωB97M-V, 0.55 (23%) in ωB97M(2) and 0.35 (15%) in CCSD(T). So ωB97M-V missed our pass mark (0.5 eV and 15%). On the 26 reactions by which the slabs' methods were checked, the mean absolute error was 0.72 eV (21% of the mean size) in ωB97M-V, 0.85 (25%) in ωB97M(2) and 0.32 (9.4%) in CCSD(T). On the 3 that burn ligands, the mean absolute error was 1.68 eV (2.7% of the mean size) in ωB97M-V, 1.68 (2.7%) in ωB97M(2) and 0.32 (2.1%) in CCSD(T) (on the 1 that gave a value). No scored case had Rh or Ir.", "enthalpy_at_25_°C_eV": {"CCSD(T)": 11.06, "ωB97M-V": 11.2, "ωB97M(2)": 11.54}}}, "doses": [{"dose": "Pt(CH3)2(cod)", "sum": "Pt(CH3)2(cod)(g) + 3 CCHCHC* → Pt(s) + 4 CCHCHCHC* + C2H2(g) + 5 H2(g)", "steps": [{"step": "Pt(CH3)2(cod)(g) → Pt(CH3)2(cod)*", "rev-vdW-DF2": [-2.1, 0.0, 3.6, 3.6, 3.6], "r²SCAN+rVV10": [-2.68, 0.0, 3.6, 3.6, 3.6], "optB88-vdW": [-2.19, 0.0, 3.6, 3.6, 3.6], "RPBE": [0.37, 0.37, -6.4, -5.6, -5.0]}, {"step": "Pt(CH3)2(cod)* → Pt(CH3)(cod)* + CH3*, with no saddle by assumption", "note": "Many starts of Pt(CH3)2(cod)* fell apart as they relaxed on the learned potential PET-MAD, so the simulation lets it split and rejoin with no saddle, beside any path that has one. DFT didn't test that.", "reaction_energy_eV": {"rev-vdW-DF2": -0.61, "r²SCAN+rVV10": -0.64, "optB88-vdW": -0.59, "RPBE": -0.8}}, {"step": "Pt(CH3)(cod)* → Pt(cod)* + CH3*", "rev-vdW-DF2": [-0.84, 0.45, 9.0, 9.8, 10.3], "r²SCAN+rVV10": [-0.84, 0.5, 8.4, 9.3, 9.9], "optB88-vdW": [-0.84, 0.5, 8.4, 9.3, 9.9], "RPBE": [-1.31, 0.34, 10.1, 10.7, 11.1], "bonds_at_the_saddle": "Pt–C 2.28 Å", "log10_prefactor": 13.7}, {"step": "Pt(cod)* → Pt(cyclo[CH2CH2CHCHCH2CHCHCH])* + H*", "rev-vdW-DF2": [0.28, 1.15, 2.6, 4.4, 5.7], "r²SCAN+rVV10": [0.07, 1.18, 2.3, 4.1, 5.5], "optB88-vdW": [0.41, 1.16, 2.5, 4.3, 5.6], "RPBE": [0.87, 1.4, -0.1, 2.2, 3.8], "bonds_at_the_saddle": "C–H 1.60 Å", "log10_prefactor": 14.6}, {"step": "Pt(cyclo[CH2CH2CHCHCH2CHCHCH])* → Pt* + cyclo[CH2CH2CHCHCH2CHCHCH]*", "note": "Its top is the highest of several saddles.", "rev-vdW-DF2": [0.52, 1.34, -1.3, 1.2, 2.9], "r²SCAN+rVV10": [0.38, 1.27, -0.6, 1.7, 3.4], "optB88-vdW": [0.56, 1.37, -1.6, 0.9, 2.7], "RPBE": [0.91, 1.77, -5.9, -2.6, -0.3], "bonds_at_the_saddle": "Pt–C 2.69 Å", "log10_prefactor": 12.9}, {"step": "cyclo[CH2CH2CHCHCH2CHCHCH]* → cyclo[CCHCH2CH2CHCHCH2CH]* + H*", "rev-vdW-DF2": [0.06, 0.66, 7.5, 8.5, 9.2], "r²SCAN+rVV10": [-0.06, 0.6, 8.1, 9.0, 9.7], "optB88-vdW": [0.18, 0.77, 6.2, 7.5, 8.4], "RPBE": [0.16, 0.76, 6.4, 7.6, 8.5], "bonds_at_the_saddle": "C–H 1.58 Å", "log10_prefactor": 14.3}, {"step": "cyclo[CCHCH2CH2CHCHCH2CH]* → cyclo[CCH2CH2CHCCHCH2CH]* + H*", "rev-vdW-DF2": [-0.28, 0.48, 9.1, 9.7, 10.2], "r²SCAN+rVV10": [-0.33, 0.47, 9.2, 9.8, 10.2], "optB88-vdW": [-0.15, 0.62, 7.6, 8.5, 9.1], "RPBE": [-0.09, 0.68, 7.0, 8.0, 8.7], "bonds_at_the_saddle": "C–H 1.50 Å", "log10_prefactor": 13.9}, {"step": "cyclo[CCH2CH2CHCCHCH2CH]* → cyclo[CCHCH2CHCCHCH2CH]* + H*", "rev-vdW-DF2": [-0.07, 0.78, 6.0, 7.3, 8.2], "r²SCAN+rVV10": [-0.17, 0.75, 6.4, 7.6, 8.4], "optB88-vdW": [0.05, 0.9, 4.7, 6.2, 7.3], "RPBE": [0.09, 0.93, 4.4, 5.9, 7.0], "bonds_at_the_saddle": "C–H 1.58 Å", "log10_prefactor": 14.1}, {"step": "cyclo[CCHCH2CHCCHCH2CH]* → cyclo[CCCH2CHCCHCH2CH]* + H*", "rev-vdW-DF2": [0.21, 1.02, 3.6, 5.4, 6.6], "r²SCAN+rVV10": [0.05, 0.94, 4.4, 6.0, 7.1], "optB88-vdW": [0.33, 1.13, 2.4, 4.4, 5.7], "RPBE": [0.33, 1.14, 2.4, 4.3, 5.7], "bonds_at_the_saddle": "C–H 1.51 Å", "log10_prefactor": 14.3}, {"step": "cyclo[CCCH2CHCCHCH2CH]* → cyclo[CCCHCH2CHCCHCH]* + H*", "rev-vdW-DF2": [0.11, 1.05, 3.8, 5.5, 6.7], "r²SCAN+rVV10": [0.0, 1.1, 3.3, 5.0, 6.3], "optB88-vdW": [0.21, 1.07, 3.5, 5.3, 6.5], "RPBE": [0.23, 1.1, 3.2, 5.0, 6.3], "bonds_at_the_saddle": "C–H 1.35 Å", "log10_prefactor": 14.7}, {"step": "cyclo[CCCHCH2CHCCHCH]* → CCHCH2CHCCHCHC*", "rev-vdW-DF2": [-0.67, 1.03, 2.8, 4.7, 6.0], "r²SCAN+rVV10": [-0.81, 1.03, 2.8, 4.7, 6.0], "optB88-vdW": [-0.71, 0.99, 3.2, 5.0, 6.3], "RPBE": [-0.81, 0.97, 3.5, 5.2, 6.5], "bonds_at_the_saddle": "C–C 1.98 Å", "log10_prefactor": 13.7}, {"step": "CCHCH2CHCCHCHC* → CCHCHCHCCHCHC* + H*", "rev-vdW-DF2": [0.18, 1.07, 3.5, 5.3, 6.5], "r²SCAN+rVV10": [0.1, 1.13, 2.9, 4.7, 6.0], "optB88-vdW": [0.25, 1.11, 3.1, 4.9, 6.2], "RPBE": [0.31, 1.17, 2.5, 4.4, 5.7], "bonds_at_the_saddle": "C–H 1.52 Å", "log10_prefactor": 14.7}, {"step": "CCHCHCHCCHCHC* → CHCHCCHCHC* + CHC*", "rev-vdW-DF2": [0.69, 1.34, 0.1, 2.5, 4.1], "r²SCAN+rVV10": [0.62, 1.41, -0.6, 1.9, 3.6], "optB88-vdW": [0.64, 1.21, 1.4, 3.6, 5.1], "RPBE": [0.55, 1.17, 1.9, 4.0, 5.4], "bonds_at_the_saddle": "C–C 2.41 Å", "log10_prefactor": 14.2}, {"step": "CHCHCCHCHC* → CHCCHCHC* + CH*", "rev-vdW-DF2": [-0.25, 1.01, 2.7, 4.5, 5.8], "r²SCAN+rVV10": [-0.39, 0.95, 3.3, 5.0, 6.2], "optB88-vdW": [-0.11, 1.14, 1.3, 3.3, 4.7], "RPBE": [-0.15, 1.12, 1.5, 3.5, 4.9], "bonds_at_the_saddle": "C–C 1.96 Å", "log10_prefactor": 13.3}, {"step": "CHCCHCHC* → CCHCHC* + CH*", "rev-vdW-DF2": [-0.34, 1.32, -0.6, 1.8, 3.5], "r²SCAN+rVV10": [-0.67, 1.27, -0.1, 2.2, 3.8], "optB88-vdW": [-0.18, 1.39, -1.3, 1.2, 3.0], "RPBE": [-0.12, 1.38, -1.2, 1.3, 3.1], "bonds_at_the_saddle": "C–C 1.92 Å", "log10_prefactor": 13.4}, {"step": "CH3* → CH2* + H*", "times": "2", "rev-vdW-DF2": [0.09, 0.7, 5.6, 6.7, 7.5], "r²SCAN+rVV10": [-0.02, 0.63, 6.4, 7.3, 8.0], "optB88-vdW": [0.22, 0.83, 4.2, 5.6, 6.5], "RPBE": [0.28, 0.88, 3.7, 5.2, 6.2], "bonds_at_the_saddle": "C–H 1.54 Å", "log10_prefactor": 12.9}, {"step": "CH2* → CH* + H*", "times": "2", "rev-vdW-DF2": [-0.62, 0.18, 12.1, 12.3, 12.4], "r²SCAN+rVV10": [-0.77, 0.08, 13.0, 13.1, 13.1], "optB88-vdW": [-0.5, 0.28, 11.0, 11.3, 11.6], "RPBE": [-0.52, 0.27, 11.2, 11.5, 11.7], "bonds_at_the_saddle": "C–H 1.35 Å", "log10_prefactor": 13.9}, {"step": "CH* → C* + H*", "times": "4", "rev-vdW-DF2": [0.46, 1.2, 1.6, 3.6, 5.1], "r²SCAN+rVV10": [0.29, 1.1, 2.6, 4.5, 5.8], "optB88-vdW": [0.55, 1.3, 0.5, 2.8, 4.4], "RPBE": [0.61, 1.36, -0.1, 2.2, 3.9], "bonds_at_the_saddle": "C–H 1.54 Å", "log10_prefactor": 14.2}, {"step": "CCHCHC* + H* → CHCHCHC*", "times": "4", "rev-vdW-DF2": [0.17, 0.63, 6.0, 7.2, 8.1], "r²SCAN+rVV10": [0.39, 0.68, 5.5, 6.8, 7.8], "optB88-vdW": [-0.06, 0.64, 5.9, 7.1, 8.0], "RPBE": [-0.11, 0.66, 5.7, 7.0, 7.9], "bonds_at_the_saddle": "C–H 1.51 Å", "log10_prefactor": 12.8}, {"step": "CHCHCHC* + C* → CCHCHCHC*", "times": "4", "rev-vdW-DF2": [-0.67, 0.97, 2.3, 4.1, 5.4], "r²SCAN+rVV10": [-0.42, 1.05, 1.5, 3.4, 4.8], "optB88-vdW": [-0.72, 1.02, 1.7, 3.6, 5.0], "RPBE": [-0.83, 1.04, 1.6, 3.5, 4.9], "bonds_at_the_saddle": "C–C 2.22 Å", "log10_prefactor": 12.6}, {"step": "CHC* + H* → C2H2*", "rev-vdW-DF2": [-0.66, 0.64, 5.6, 6.9, 7.7], "r²SCAN+rVV10": [-0.5, 0.74, 4.6, 6.0, 7.0], "optB88-vdW": [-0.78, 0.61, 5.9, 7.1, 8.0], "RPBE": [-0.79, 0.6, 6.1, 7.2, 8.0], "bonds_at_the_saddle": "C–H 1.58 Å", "log10_prefactor": 12.5}, {"step": "C2H2* → C2H2(g)", "rev-vdW-DF2": [2.7, 2.7, -10.9, -6.0, -2.6], "r²SCAN+rVV10": [3.07, 3.07, -14.9, -9.3, -5.4], "optB88-vdW": [2.54, 2.54, -9.2, -4.6, -1.4], "RPBE": [1.91, 1.91, -2.5, 0.9, 3.3], "log10_prefactor": 17.7}, {"step": "2 H* → H2*, with no saddle by assumption", "times": "5", "note": "Many starts of H2* fell apart as they relaxed on the learned potential PET-MAD, so the simulation lets it split and rejoin with no saddle, beside any path that has one. DFT didn't test that.", "reaction_energy_eV": {"rev-vdW-DF2": 0.86, "r²SCAN+rVV10": 1.13, "optB88-vdW": 0.69, "RPBE": 0.65}}, {"step": "H2* → H2(g)", "times": "5", "rev-vdW-DF2": [0.06, 0.06, 11.6, 11.6, 11.5], "r²SCAN+rVV10": [0.08, 0.08, 11.4, 11.4, 11.3], "optB88-vdW": [0.07, 0.07, 11.5, 11.5, 11.4], "RPBE": [-0.04, 0.0, 12.7, 12.4, 12.3], "log10_prefactor": 12.1}, {"step": "Pt* → Pt(s)", "reaction_energy_eV": {"rev-vdW-DF2": -1.16, "r²SCAN+rVV10": -1.13, "optB88-vdW": -1.11, "RPBE": -1.03}}]}, {"dose": "CH3OH", "sum": "4 CCHCHCHC* + 1/2 CH3OH(g) → 3 CCHCHC* + 4 C2H2(g) + 1/2 CO(g)", "steps": [{"step": "CCHCHCHC* → CHCHCHC* + C*", "times": "4", "rev-vdW-DF2": [0.67, 1.64, -4.7, -1.7, 0.4], "r²SCAN+rVV10": [0.42, 1.47, -2.9, -0.3, 1.6], "optB88-vdW": [0.72, 1.75, -5.9, -2.7, -0.4], "RPBE": [0.83, 1.87, -7.1, -3.7, -1.3], "bonds_at_the_saddle": "C–C 2.22 Å", "log10_prefactor": 12.7}, {"step": "CHCHCHC* → CCHCHC* + H*", "times": "4", "rev-vdW-DF2": [-0.17, 0.46, 9.1, 9.7, 10.2], "r²SCAN+rVV10": [-0.39, 0.29, 10.9, 11.2, 11.5], "optB88-vdW": [0.06, 0.71, 6.5, 7.6, 8.4], "RPBE": [0.11, 0.77, 5.8, 7.1, 7.9], "bonds_at_the_saddle": "C–H 1.51 Å", "log10_prefactor": 13.8}, {"step": "CCHCHC* → CHCHC* + C*", "rev-vdW-DF2": [0.48, 1.83, -5.7, -2.4, 0.0], "r²SCAN+rVV10": [0.31, 1.87, -6.2, -2.8, -0.3], "optB88-vdW": [0.5, 1.83, -5.7, -2.4, 0.0], "RPBE": [0.54, 1.85, -6.0, -2.6, -0.2], "bonds_at_the_saddle": "C–C 2.19 Å", "log10_prefactor": 13.7}, {"step": "CH3OH(g) → CH3OH*", "times": "1/2", "rev-vdW-DF2": [-0.57, 0.0, 5.2, 5.1, 5.1], "r²SCAN+rVV10": [-0.74, 0.0, 5.2, 5.1, 5.1], "optB88-vdW": [-0.61, 0.0, 5.2, 5.1, 5.1], "RPBE": [0.06, 0.06, 1.0, 1.3, 1.6]}, {"step": "CHCHC* → C2H2* + C*", "rev-vdW-DF2": [-0.11, 1.31, -0.1, 2.3, 3.9], "r²SCAN+rVV10": [-0.22, 1.37, -0.7, 1.8, 3.5], "optB88-vdW": [-0.08, 1.28, 0.2, 2.5, 4.1], "RPBE": [-0.05, 1.3, 0.0, 2.3, 4.0], "bonds_at_the_saddle": "C–C 2.11 Å", "log10_prefactor": 13.8}, {"step": "CH3OH* → CH2OH* + H*", "times": "1/2", "rev-vdW-DF2": [-0.27, 0.64, 7.4, 8.4, 9.0], "r²SCAN+rVV10": [-0.37, 0.63, 7.5, 8.4, 9.1], "optB88-vdW": [-0.17, 0.73, 6.4, 7.5, 8.3], "RPBE": [-0.14, 0.71, 6.6, 7.7, 8.4], "bonds_at_the_saddle": "C–H 1.53 Å", "log10_prefactor": 13.9}, {"step": "CH2OH* → CHOH* + H*", "times": "1/2", "rev-vdW-DF2": [-0.26, 0.54, 8.2, 9.0, 9.5], "r²SCAN+rVV10": [-0.38, 0.49, 8.7, 9.3, 9.8], "optB88-vdW": [-0.14, 0.63, 7.3, 8.2, 8.8], "RPBE": [-0.1, 0.65, 7.0, 8.0, 8.6], "bonds_at_the_saddle": "C–H 1.44 Å", "log10_prefactor": 13.7}, {"step": "CHOH* → HCO* + H*", "times": "1/2", "rev-vdW-DF2": [-0.07, 0.29, 11.8, 12.1, 12.3], "r²SCAN+rVV10": [-0.11, 0.32, 11.4, 11.8, 12.0], "optB88-vdW": [-0.08, 0.28, 11.8, 12.1, 12.3], "RPBE": [-0.15, 0.27, 11.9, 12.2, 12.4], "bonds_at_the_saddle": "O–H 1.35 Å", "log10_prefactor": 14.6}, {"step": "HCO* → CO* + H*", "times": "1/2", "rev-vdW-DF2": [-1.01, 0.27, 10.5, 10.8, 11.0], "r²SCAN+rVV10": [-1.18, 0.26, 10.6, 10.9, 11.1], "optB88-vdW": [-0.87, 0.32, 9.9, 10.3, 10.6], "RPBE": [-0.85, 0.33, 9.9, 10.3, 10.6], "bonds_at_the_saddle": "C–H 1.26 Å", "log10_prefactor": 13.2}, {"step": "CO* → CO(g)", "times": "1/2", "rev-vdW-DF2": [1.92, 1.92, -3.7, -0.2, 2.2], "r²SCAN+rVV10": [2.15, 2.15, -6.1, -2.2, 0.5], "optB88-vdW": [1.82, 1.82, -2.6, 0.7, 2.9], "RPBE": [1.41, 1.41, 1.8, 4.3, 6.0], "log10_prefactor": 16.7}, {"step": "C* + H* → CH*", "times": "3", "rev-vdW-DF2": [-0.46, 0.75, 5.0, 6.4, 7.4], "r²SCAN+rVV10": [-0.29, 0.81, 4.3, 5.8, 6.9], "optB88-vdW": [-0.55, 0.75, 4.9, 6.4, 7.4], "RPBE": [-0.61, 0.75, 4.9, 6.4, 7.4], "bonds_at_the_saddle": "C–H 1.54 Å", "log10_prefactor": 13.0}, {"step": "CH* + C* → CHC*", "times": "3", "rev-vdW-DF2": [0.85, 1.52, -3.2, -0.4, 1.6], "r²SCAN+rVV10": [1.0, 1.57, -3.8, -0.9, 1.2], "optB88-vdW": [0.84, 1.59, -4.0, -1.1, 1.0], "RPBE": [0.84, 1.65, -4.6, -1.5, 0.6], "bonds_at_the_saddle": "C–C 1.52 Å", "log10_prefactor": 13.0}, {"step": "CHC* + H* → C2H2*", "times": "3", "values": "as above"}, {"step": "C2H2* → C2H2(g)", "times": "4", "values": "as above"}]}]}, "competing_reactions": {"fastest_steps_of_each_reactant_and_ligand": {"Pt(CH3)2(cod)*": [{"step": "Pt(CH3)2(cod)* → Pt(CH3)(cod)* + CH3*, with no saddle by assumption", "values": "as above"}, {"step": "Pt(CH3)2(cod)* → Pt(CH3)2* + cod*", "note": "Its lowest proposed path only rose, with no saddle, so the barrier is a lower bound for that path.", "rev-vdW-DF2": [-0.49, 0.33, 10.9, 11.5, 11.9], "r²SCAN+rVV10": [-0.6, 0.36, 10.5, 11.2, 11.7], "optB88-vdW": [-0.43, 0.24, 11.9, 12.3, 12.6], "RPBE": [-0.66, 0.02, 13.0, 13.1, 13.1], "log10_prefactor": 14.4}, {"step": "Pt(CH3)2(cod)* → Pt(cyclo[CH2CH2CHCHCH2CHCHCH])(CH3)2* + H*", "rev-vdW-DF2": [-0.47, 0.51, 9.6, 10.4, 11.0], "r²SCAN+rVV10": [-0.65, 0.5, 9.6, 10.4, 11.0], "optB88-vdW": [-0.33, 0.49, 9.8, 10.6, 11.1], "RPBE": [-0.28, 0.45, 10.2, 10.9, 11.4], "bonds_at_the_saddle": "C–H 2.58 Å", "log10_prefactor": 14.9}, {"step": "Pt(CH3)2(cod)* → Pt(CH3)2(cod)(g)", "rev-vdW-DF2": [2.1, 2.1, -3.2, 0.6, 3.3], "r²SCAN+rVV10": [2.68, 2.68, -9.4, -4.5, -1.1], "optB88-vdW": [2.19, 2.19, -4.1, -0.2, 2.6], "RPBE": [-0.37, 0.0, 13.0, 13.1, 13.1], "log10_prefactor": 19.1}], "CH3OH*": [{"step": "CH3OH* → CH3OH(g)", "rev-vdW-DF2": [0.57, 0.57, 10.5, 11.4, 11.9], "r²SCAN+rVV10": [0.74, 0.74, 8.7, 9.9, 10.7], "optB88-vdW": [0.61, 0.61, 10.1, 11.1, 11.7], "RPBE": [-0.06, 0.0, 13.0, 13.1, 13.1], "log10_prefactor": 16.4}, {"step": "CH3OH* → CH2OH* + H*", "values": "as above"}, {"step": "CH3OH* → CH3O* + H*", "rev-vdW-DF2": [0.49, 0.8, 5.3, 6.4, 7.3], "r²SCAN+rVV10": [0.28, 0.82, 5.1, 6.3, 7.2], "optB88-vdW": [0.59, 0.83, 4.9, 6.2, 7.0], "RPBE": [0.85, 0.94, 3.8, 5.3, 6.3], "bonds_at_the_saddle": "O–H 1.64 Å", "log10_prefactor": 13.5}], "CH3*": [{"step": "CH3* → CH2* + H*", "values": "as above"}, {"step": "CH3* → CH3(g)", "rev-vdW-DF2": [2.28, 2.28, -7.2, -3.2, -0.5], "r²SCAN+rVV10": [2.24, 2.24, -6.8, -2.9, -0.2], "optB88-vdW": [2.25, 2.25, -6.9, -3.0, -0.3], "RPBE": [1.75, 1.75, -1.6, 1.4, 3.5], "log10_prefactor": 16.8}], "cod*": [{"step": "cod* → cyclo[CH2CH2CHCHCH2CHCHCH]* + H*", "rev-vdW-DF2": [-0.33, 0.67, 7.5, 8.5, 9.3], "r²SCAN+rVV10": [-0.48, 0.72, 7.1, 8.1, 8.9], "optB88-vdW": [-0.2, 0.68, 7.5, 8.5, 9.2], "RPBE": [-0.11, 0.73, 6.9, 8.1, 8.8], "bonds_at_the_saddle": "C–H 1.53 Å", "log10_prefactor": 14.4}, {"step": "cod* → cod(g)", "rev-vdW-DF2": [2.21, 2.21, -3.9, 0.2, 3.0], "r²SCAN+rVV10": [2.73, 2.73, -9.4, -4.4, -0.9], "optB88-vdW": [2.14, 2.14, -3.2, 0.8, 3.5], "RPBE": [0.17, 0.17, 13.0, 13.1, 13.1], "log10_prefactor": 19.6}]}, "the_precursor_alone": {"about": "One dose and purge of the precursor on the clean face at 400 °C, in rev-vdW-DF2's simulation.", "gases_given_off_less_taken_up_per_nm2": {"H2(g)": 14, "Pt(CH3)2(cod)(g)": -2.4, "C2H2(g)": 0.18, "cod(g)": 0.14, "CH4(g)": 0.11}, "left_on_each_nm2": {"CCHCHCHCCHCHC*": 2.3, "CCHCHC*": 0.59, "CCHCHCHC*": 0.21, "CHCCHCHC*": 0.19}, "one_of_its_routes": "Pt(CH3)2(cod)(g) → Pt(s) + CCHCHCHCCHCHC* + 1/2 CCHCHC* + 6 H2(g)", "steps": [{"step": "Pt(CH3)2(cod)(g) → Pt(CH3)2(cod)*", "values": "as above"}, {"step": "Pt(CH3)2(cod)* → Pt(CH3)(cod)* + CH3*, with no saddle by assumption", "values": "as above"}, {"step": "Pt(CH3)(cod)* → Pt(cod)* + CH3*", "values": "as above"}, {"step": "Pt(cod)* → Pt(cyclo[CH2CH2CHCHCH2CHCHCH])* + H*", "values": "as above"}, {"step": "Pt(cyclo[CH2CH2CHCHCH2CHCHCH])* → Pt* + cyclo[CH2CH2CHCHCH2CHCHCH]*", "values": "as above"}, {"step": "cyclo[CH2CH2CHCHCH2CHCHCH]* → cyclo[CCHCH2CH2CHCHCH2CH]* + H*", "values": "as above"}, {"step": "cyclo[CCHCH2CH2CHCHCH2CH]* → cyclo[CCH2CH2CHCCHCH2CH]* + H*", "values": "as above"}, {"step": "cyclo[CCH2CH2CHCCHCH2CH]* → cyclo[CCHCH2CHCCHCH2CH]* + H*", "values": "as above"}, {"step": "cyclo[CCHCH2CHCCHCH2CH]* → cyclo[CCCH2CHCCHCH2CH]* + H*", "values": "as above"}, {"step": "cyclo[CCCH2CHCCHCH2CH]* → cyclo[CCCHCH2CHCCHCH]* + H*", "values": "as above"}, {"step": "cyclo[CCCHCH2CHCCHCH]* → CCHCH2CHCCHCHC*", "values": "as above"}, {"step": "CCHCH2CHCCHCHC* → CCHCHCHCCHCHC* + H*", "values": "as above"}, {"step": "CH3* → CH2* + H*", "times": "2", "values": "as above"}, {"step": "CH2* → CH* + H*", "times": "2", "values": "as above"}, {"step": "CH* → C* + H*", "values": "as above"}, {"step": "2 CH* → C2H2*", "times": "1/2", "note": "Its lowest proposed path had no saddle. Any further barrier is the height of a pose on that path over the lowest one.", "rev-vdW-DF2": [0.65, 1.58, -3.9, -0.9, 1.2], "r²SCAN+rVV10": [0.79, 1.68, -5.0, -1.8, 0.4], "optB88-vdW": [0.61, 1.58, -3.9, -0.9, 1.2], "RPBE": [0.66, 1.61, -4.2, -1.2, 0.9], "log10_prefactor": 13.0}, {"step": "C2H2* + C* → CHCHC*", "times": "1/2", "rev-vdW-DF2": [0.11, 1.41, -1.6, 1.0, 2.8], "r²SCAN+rVV10": [0.22, 1.59, -3.5, -0.6, 1.5], "optB88-vdW": [0.08, 1.36, -1.1, 1.4, 3.2], "RPBE": [0.05, 1.35, -0.9, 1.5, 3.3], "bonds_at_the_saddle": "C–C 2.11 Å", "log10_prefactor": 13.4}, {"step": "CHCHC* + C* → CCHCHC*", "times": "1/2", "rev-vdW-DF2": [-0.48, 1.35, -1.1, 1.4, 3.2], "r²SCAN+rVV10": [-0.31, 1.56, -3.3, -0.5, 1.5], "optB88-vdW": [-0.5, 1.33, -0.9, 1.5, 3.3], "RPBE": [-0.54, 1.31, -0.7, 1.7, 3.4], "bonds_at_the_saddle": "C–C 2.19 Å", "log10_prefactor": 13.3}, {"step": "2 H* → H2*, with no saddle by assumption", "times": "6", "values": "as above"}, {"step": "H2* → H2(g)", "times": "6", "values": "as above"}, {"step": "Pt* → Pt(s)", "values": "as above"}]}, "by_thermodynamics": {"about": "Each reactant's most favourable overall reaction by itself or with the film, whatever its rate, among the calculated solids and this network's gases, by rev-vdW-DF2's free energy at 300 °C.", "Pt(CH3)2(cod)": {"reaction": "Pt(CH3)2(cod)(g) → Pt(s) + 11/2 C(s) + 9/2 CH4(g)", "electronic energy, and free energy at 200, 300 and 400 °C with each gas at 1 bar, in eV": {"rev-vdW-DF2": [-4.5, -6.96, -7.41, -7.86], "r²SCAN+rVV10": [-4.66, -7.12, -7.57, -8.02], "optB88-vdW": [-4.57, -7.03, -7.49, -7.93], "RPBE": [-4.2, -6.66, -7.12, -7.56]}, "agreement": "The functionals agree on the sign at 300 °C, where they differ by up to 0.45 eV, or 6% of its mean size."}, "CH3OH": {"reaction": "CH3OH(g) → 1/4 CO2(g) + 3/4 CH4(g) + 1/2 H2O(g)", "electronic energy, and free energy at 200, 300 and 400 °C with each gas at 1 bar, in eV": {"rev-vdW-DF2": [-0.68, -0.99, -1.04, -1.09], "r²SCAN+rVV10": [-0.7, -1.01, -1.06, -1.11], "optB88-vdW": [-0.68, -0.99, -1.04, -1.1], "RPBE": [-0.78, -1.09, -1.15, -1.2]}, "agreement": "The functionals agree on the sign at 300 °C, where they differ by up to 0.11 eV, or 10% of its mean size."}}, "decomposition_in_the_gas": {"method": "Single points in Gaussian bases in our DFT code, on PBE0-D3(BJ) structures, for the single steps that a search with the learned potential OrbMol-v2 found likeliest. Saddles have transition-state theory's rates, and bonds that break without one a ceiling, from rejoining at every collision. The rates are for 10 Pa of the vapour in 100 Pa of N2, and are forward ones alone, so less is lost where the products rejoin. Surfaces, chains and routes of several steps aren't counted, and can be far faster. Against 5 measured rates of silanes' and aluminium alkyls' eliminations at high pressure, the rates were off by a mean factor of 18.1 in ωB97M-V, 19.8 in PBE0-D3(BJ) and 86.0 in r²SCAN-D4. As free-energy barriers, in ωB97M-V, 8 differences between them of over 0.2 eV (0.68 on average) were 29% off, and 100% had the right sign. So ωB97M-V missed our pass mark (tenfold, with differences under 50% off and 85% right in sign). No transition metal's rate was checked, nor the slowing at low pressure. These rates aren't in the simulation.", "Pt(CH3)2(cod)": {"fastest_at_400_°C": "Pt(CH3)2(cod) → Pt(CH3)2 + cod", "doubts": ["The total lacks Pt(CH3)2(cod) → Pt(cod) + C2H6, which has no rate but may be faster.", "A cyclic diene can pass its hydrogens to the metal and on to another ligand, or lose them as H2, in several steps, which the total lacks."], "log10 of a ceiling on the calculated channels' forward rate per second at 200, 300 and 400 °C": {"ωB97M-V": [-5.3, -0.9, 2.2], "PBE0-D3(BJ)": [-5.6, -1.1, 2.0], "r²SCAN-D4": [-6.0, -1.4, 1.7], "ωB97M(2)": [-8.2, -3.2, 0.2], "CCSD(T)": [-5.4, -0.9, 2.2]}}, "CH3OH": {"fastest_at_400_°C": "CH3OH → CH3 + OH", "log10 of a ceiling on the calculated channels' forward rate per second at 200, 300 and 400 °C": {"ωB97M-V": [-27.2, -20.1, -15.0], "PBE0-D3(BJ)": [-26.3, -19.3, -14.4], "r²SCAN-D4": [-24.5, -17.9, -13.2], "ωB97M(2)": [-27.5, -20.3, -15.2], "CCSD(T)": [-26.8, -19.7, -14.8]}}}}, "simulated_growth": {"about": "Simulated every 25 °C. Growth is the metal's atoms a nm² in the last cycle, and counts from 0.15. It's unlimited, as in chemical vapour deposition, if it's over 30 or if a dose of the precursor by itself still deposits over a quarter as much after 200 to 1,900 s of it, on the shared steps, which lack any traps or routes that this cycle's add. That deposit may then still be changing, by tenfold or more. What one reactant deposits otherwise is named at about that share, and etching is a net loss of the metal. Such rates assume an endless supply of gas. Self-limited growth needn't be saturated, since the cycle may clear the residues that stop a reactant by itself. A window is where growth is self-limited, the metal's share of the deposit is within 9 at.% of the film's, the precursor doesn't go on depositing with its residues, and no foreign solid is named. One is named only if it's favoured at the end of every dose (in unlimited growth, of the precursor's), among the elements and the incomplete set of compounds, nearly all binary, that were calculated. The face also has to hold over one atom a nm² of each of its foreign elements, even if only in whole ligands, so a solid may be favoured within a window too. Of several, the one that gains most for each of its atoms is named, though another may be more stable. All four functionals put every checked deposition from a halide, a carbonyl or RuO4 too far uphill, by about half of its enthalpy's mean size, so a lack of growth, or etching, may be false even where they agree.", "doubt": "As the precursor lands, a ligand already lets go of much of its hold on the metal, so its binding includes that, and its first barriers aren't those of the whole molecule. Whether a search finds such a form is partly chance, and can make similar precursors' binding differ by over 2 eV. The precursor's carbon has no sink in the model's main runs, so any that stays shuts the face, and limits the growth by assumption. A lack of deposition by the precursor alone, or a window's upper end, is therefore no sign that it's stable. In the other limit, if its carbon can also become graphite with no barrier, which may be too easy, the precursor alone first goes on depositing at 450 °C in rev-vdW-DF2. Only bare C atoms and chains become graphite, so any other fragments can jam the face, and delay that by over 100 K.", "rev-vdW-DF2": {"outcomes": {"50 to 575 °C": "no growth of Pt, with solid C favoured", "600 to 650 °C": "self-limited growth, with solid C favoured"}, "°C": [100, 150, 200, 250, 300, 350, 400], "Pt in a cycle": [0, 0.0064, 0, 0, 0, 0, 0], "Pt from the precursor alone, with no sink for its carbon": [0, 0.011, 0, 0, 0, 0, 0.013], "Pt from the precursor alone, if its residues can form solids, and its carbon graphite, with no barrier": [0, 0.011, 0.0078, 0, 0, 0, 0], "C left in broken ligands by its first dose": [9.6, 16, 18, 21, 23, 23, 23], "at_400_°C_where_the_cycles_give_no_growth": {"left_on_each_nm2": {"CCHCHCHC*": 4.1, "CCHCHC*": 0.37}, "most_limiting_step": "The face is still slowly filling with C, of which the doses remove less than they bring."}}, "r²SCAN+rVV10": {"outcomes": {"50 to 650 °C": "no growth of Pt, with solid C favoured"}, "°C": [100, 150, 200, 250, 300, 350, 400], "Pt in a cycle": [0, 0, 0, 0, 0, 0, 0], "Pt from the precursor alone, with no sink for its carbon": [0, 0.02, 0, 0, 0, 0, 0.0074], "Pt from the precursor alone, if its residues can form solids, and its carbon graphite, with no barrier": [0, 0.027, 0, 0, 0, 0, 0], "C left in broken ligands by its first dose": [12, 17, 18, 20, 22, 22, 22], "at_400_°C_where_the_cycles_give_no_growth": {"left_on_each_nm2": {"CCHCHCHC*": 3.7, "CCHCHC*": 0.72}, "most_limiting_step": "None was found within a few cycles, but making Pt(CH3)(cod)* → Pt(CH3)* + cod* ten times faster both ways helps later. Over the last 20 of 200 more cycles the mean growth is 5.4e-06 with that haste, and 2.9e-06 without. No other step was followed so long."}}, "optB88-vdW": {"outcomes": {"50 to 525 °C": "no growth of Pt, with solid C favoured", "550 to 650 °C": "self-limited growth, with solid C favoured"}, "°C": [100, 150, 200, 250, 300, 350, 400], "Pt in a cycle": [0, 0.01, 0, 0, 0, 0, 0], "Pt from the precursor alone, with no sink for its carbon": [0, 0.007, 0.013, 0, 0, 0, 0], "Pt from the precursor alone, if its residues can form solids, and its carbon graphite, with no barrier": [0, 0.007, 0.022, 0, 0, 0.021, 3.4], "C left in broken ligands by its first dose": [5.8, 14, 17, 21, 24, 24, 24], "at_400_°C_where_the_cycles_give_no_growth": {"left_on_each_nm2": {"CCHCHCHC*": 4.4}, "most_limiting_step": "None was confirmed. Making CHCHCHC* + C* → CCHCHCHC* ten times faster both ways raises the growth a few cycles later from 0.0019 to 0.0039, the most of 36 tried that pile up no residue, but that gain fades. Over the last 20 of 200 more cycles the mean growth is 1.5e-05 with that haste, and 1.9e-05 without. No other step was followed so long."}}, "RPBE": {"outcomes": {"50 to 650 °C": "no growth of Pt"}, "°C": [100, 150, 200, 250, 300, 350, 400], "Pt in a cycle": [0, 0, 0, 0, 0, 0, 0], "Pt from the precursor alone, with no sink for its carbon": [0, 0, 0, 0, 0, 0, 0], "Pt from the precursor alone, if its residues can form solids, and its carbon graphite, with no barrier": [0, 0, 0, 0, 0, 0, 0], "C left in broken ligands by its first dose": [0, 0, 0, 0, 0, 0, 0], "at_400_°C_where_the_cycles_give_no_growth": {"left_on_each_nm2": {"C*": 0.11}, "most_limiting_step": "Pt(CH3)2(cod)(g) → Pt(CH3)2(cod)*, in the dose and purge of Pt(CH3)2(cod). Its barrier on the bare face is 0.37 eV. Made ten times faster both ways, it raises the growth a few cycles later from 0.00017 to 0.00043, the most of 43 tried that pile up no residue. Over the last 20 of 200 more cycles the mean growth is 0.00032 with that haste, and 0.00015 without."}}, "rev-vdW-DF2, if every adsorbate crowds every other": {"50 to 625 °C": "no growth of Pt, with solid C favoured", "650 °C": "self-limited growth, with solid C favoured"}}, "one_simulated_cycle": {"about": "Cycle 6 of rev-vdW-DF2's simulation at 600 °C, on each nm². Only the largest amounts are given.", "doses": [{"dose": "Pt(CH3)2(cod)", "gases_given_off_less_taken_up": {"H2(g)": 0.62, "Pt(CH3)2(cod)(g)": -0.16, "C2H2(g)": 0.052, "cod(g)": 0.043}, "left_after_its_purge": {"CCHCHCHC*": 3.3, "CCHCHC*": 1.1}}, {"dose": "CH3OH", "gases_given_off_less_taken_up": {"H2(g)": 480, "CH3OH(g)": -240, "CO(g)": 230, "HCHO(g)": 9.2, "C2H2(g)": 0.59}, "left_after_its_purge": {"CCHCHCHC*": 2.5, "CCHCHC*": 1.8, "C*": 0.12}}]}, "simulated_window_up_to_400_°C": {"rev-vdW-DF2": "none", "r²SCAN+rVV10": "none", "optB88-vdW": "none", "RPBE": "none", "agreement": "No functional has one.", "rev-vdW-DF2, if every adsorbate crowds every other": "none", "rev-vdW-DF2, if the steps whose tops weren't found have no barrier": "none"}}